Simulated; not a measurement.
{"formula": "Zr2Rh12P7", "space_group": "P-3", "property": "Bader charges", "method": {"name": "r²SCAN, with Bader's analysis of the density", "program": "our DFT code", "known_error": "In our tests on over 100 crystals, our DFT code's and VASP's mean charges of an element differed by 0.01 e in the median, and by about 0.3 e at most, in perchlorates, where our DFT code's match a calculation with all the electrons."}, "notes": ["Sites are numbered by element in the order of the structure's list, and are given only where an element's atoms differ by 0.05 e or more.", "A Bader charge is not an oxidation state: in a salt it's usually smaller, and in an alloy it also counts how the atoms share the space.", "Our own script averages the atoms' charges, and gives any maximum of the density on a bond between two like atoms of a non-metal or metalloid to those atoms.", "Electrons between the atoms, as in an electride, count as an atom's unless the density has a maximum there."], "structure": {"cell": {"a": 9.51, "c": 3.788}, "sites": [["Zr", "2d", "1/3", "2/3", 0.2525], ["Rh", "6g", 0.0756, 0.4581, 0.7492], ["Rh", "6g", 0.1107, 0.2636, 0.2494], ["P", "1a", 0, 0, 0], ["P", "6g", 0.1221, 0.7156, 0.7454]], "relaxed_in": "r²SCAN", "starting_structure": "a calculated one from the Materials Project"}, "values": {"mean_charges_e": {"Zr": 1.84, "Rh": -0.22, "P": -0.15}, "charges_of_unlike_sites_e": {"Rh1": -0.37, "Rh2": -0.08, "P1": 0.02, "P2": -0.18}, "mean_basin_volumes_Å3": {"Zr": 13.4, "Rh": 15.0, "P": 12.8}}, "ground_state": {"method": "r²SCAN", "program": "our DFT code", "energy_above_hull_meV_per_atom": 71, "magnetic_order": "none"}, "run_times": {"this_property": ["Our DFT code, r²SCAN single point with Bader charges (21 atoms, 324 k-points): 36 s on 16 vCPUs (AMD EPYC)."]}}